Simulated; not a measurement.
{"formula": "NaZnPOS3", "space_group": "P1", "property": "refractive index and optical absorption", "method": {"name": "r²SCAN by independent particles, moved to HSE06's gap, without excitons, local fields, phonons or spin–orbit coupling", "program": "dft", "known_error": "In our tests on 54 crystals with direct gaps over 1.2 eV, it missed the refractive index measured below the gap by 3% on average, while Abbe numbers were about a quarter too high, and absorption near the edge was often only half the measured."}, "notes": ["Local fields, which are strong in a molecule or a molecular ion, would lower the index most along its bonds, and can halve the birefringence.", "Coordinates of k are in the reciprocal axes of the conventional cell.", "The remaining notes are on the crystal's structure and ground state.", "The gap in r²SCAN is typically 20 to 30% too narrow, by our tests."], "values": {"refractive_index_at_long_wavelengths": 2.01, "electronic_permittivity": 4.04, "refractive_index_at_589_nm": 2.07, "refractive_index_at_589_nm_by_polarisation": {"at 26° from c": 1.92, "at 53° from b": 2.14, "at 50° from a": 2.14}, "birefringence_at_long_wavelengths": 0.197, "birefringence_at_589_nm": 0.224, "abbe_number": 25, "onset_of_direct_absorption_at_1_per_μm_eV": 4.71, "onset_above_band_gap_eV": 0.3, "onset_of_direct_absorption_at_10_per_μm_eV": 5.18, "direct_absorption_at_589_nm_per_μm": 0, "efficiency_of_an_ideal_solar_cell_0.5_μm_thick_by_direct_absorption_percent": 0.0}, "structure": {"cell": {"a": 5.583, "b": 5.812, "c": 5.797, "alpha": 63.45, "beta": 63.34, "gamma": 64.79}, "sites": [["Na", "1a", 0, 0, 0], ["Zn", "1a", 0.3581, 0.5196, 0.5985], ["P", "1a", 0.1147, 0.2774, 0.362], ["O", "1a", 0.183, 0.2891, 0.5853], ["S", "1a", 0.0125, 0.9255, 0.5064], ["S", "1a", 0.4447, 0.3355, 0.0099], ["S", "1a", 0.7759, 0.5691, 0.2611]], "relaxed_in": "r²SCAN", "starting_structure": "a calculated one from the Open Quantum Materials Database"}, "ground_state": {"method": "r²SCAN", "program": "dft", "energy_above_hull_meV_per_atom": 58, "magnetic_order": "none"}, "notes_on_the_results": {"notes": ["Every transition is moved up by 0.78 eV, which makes the least direct gap 4.55 eV, as in HSE06. The band gap in HSE06 is 4.41 eV, and without phonons nothing is absorbed between the two.", "The transition across r²SCAN's least direct gap, at a point near k = (0.37, −0.23, 0.1), is weak: its Kane energy 2|p|²/m is 0.12 eV, as a mean over polarisations. The first transition at that point whose mean Kane energy is 1 eV or more lies 0.83 eV higher.", "Some polarisation reaches 1 per μm at 4.65 eV, and at 4.79 eV all of them do, a spread of 0.14 eV. The first polarisation lies at 37° from a and the last at 27° from b, 86° apart.", "Up to 12 eV, the mean ε₂, smoothed by 0.1 eV, has peaks of 6.5 at 6.3 eV and 5.1 at 9.6 eV.", "The onsets share the error of HSE06's gap. In our tests on crystals other than halides to which it gave 4 to 6 eV, HSE06 missed 14 measured band gaps by 0.4 eV on average, nearly always too narrow, and 28 edges of absorption by as much, either way."]}, "run_times": {"this_property": ["HSE06 single point with band energies (7 atoms, 48 k-points, bands at 7 k-points): 24 s on 16 vCPUs (Intel Xeon).", "r²SCAN single point with independent-particle optics (7 atoms, 5×5×5 k-mesh, 54 bands, k·p interpolation between the k-points): 64 s on 4 vCPUs (Intel Xeon).", "r²SCAN single point with independent-particle optics (7 atoms, 5×5×5 k-mesh, 1 k-point for the optics, 16 empty bands): 24 s on 4 vCPUs (Intel Xeon).", "Together these used 12 vCPU-minutes."]}}